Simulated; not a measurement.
{"formula": "K2NaGaP2", "space_group": "Ibam", "property": "Bader charges", "method": {"name": "r²SCAN+rVV10, with Bader's analysis of the density", "program": "our DFT code", "known_error": "In our tests on over 100 crystals, our DFT code's and VASP's mean charges of an element differed by 0.01 e in the median, and by about 0.3 e at most, in perchlorates, where our DFT code's match a calculation with all the electrons."}, "notes": ["A Bader charge is not an oxidation state: in a salt it's usually smaller, and in an alloy it also counts how the atoms share the space.", "Our own script averages the atoms' charges, and gives any maximum of the density on a bond between two like atoms of a non-metal or metalloid to those atoms.", "The remaining notes are on the crystal's structure and ground state.", "The gap in r²SCAN+rVV10 is typically 20 to 30% too narrow, by our tests."], "structure": {"cell": {"a": 6.54, "b": 14.387, "c": 6.35}, "sites": [["K", "8j", 0.2407, 0.1741, 0], ["Na", "4a", 0, 0, 0.25], ["Ga", "4b", 0.5, 0, 0.25], ["P", "8j", 0.2, 0.4075, 0]], "relaxed_in": "r²SCAN+rVV10", "starting_structure": "a measured one from the Crystallography Open Database"}, "values": {"mean_charges_e": {"K": 0.75, "Na": 0.79, "Ga": 0.76, "P": -1.53}, "mean_basin_volumes_Å3": {"K": 23.2, "Na": 9.5, "Ga": 15.0, "P": 39.3}}, "ground_state": {"method": "r²SCAN+rVV10", "program": "our DFT code", "energy_above_hull_meV_per_atom": 0, "magnetic_order": "none"}, "run_times": {"this_property": ["Our DFT code, r²SCAN+rVV10 single point with Bader charges (12 atoms, 128 k-points): 26 s on 4 vCPUs (AMD EPYC)."]}}